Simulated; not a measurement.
{"formula": "NaHf2N3", "space_group": "Cmcm", "property": "relaxed structure and formation energy", "method": {"name": "r²SCAN", "program": "dft", "known_error": "On compounds other than oxides and halides in our tests, it missed measured formation enthalpies by 0.06 eV per atom and volumes by 1.6% on average. Its competing phases and elements may have used any of our builds. Put on one zero, their energies agreed within 0.13 meV per atom in nine of ten, but about one magnetic run in fifty ended in another state."}, "notes": ["A learned potential took the relaxation's first steps, and DFT finished it. No distortion of lower symmetry was looked for, except any that an order of spins or orbitals brings, so the crystal may be unstable against one.", "The values with spin–orbit coupling rest on a further run, with no atom moved. All the others leave it out.", "The hull is built from a list of measured and predicted phases of these elements, in the same method. Most of those were relaxed by a learned potential and then loosely by DFT, which in a few left the potential's cell as it was.", "In our tests the cohesive energies of 22 transition metals missed by 0.4 eV per atom on average, and a compound carries its elements' errors in proportion.", "A label such as N1 counts that element's sites, in the structure's order.", "The formation energy is relative to bcc Na, hcp Hf and N₂ molecules."], "values": {"formation_energy_eV_per_atom": -1.564, "energy_above_hull_meV_per_atom": 100, "cohesive_energy_eV_per_atom": 6.26, "band_gap_eV": 1.04, "gap_is_direct": true, "least_direct_gap_eV": 1.04, "density_g_per_cm3": 8.07, "volume_Å3_per_atom": 14.47, "magnetic_order": "none", "formation_energy_with_spin_orbit_eV_per_atom": -1.562, "band_gap_with_spin_orbit_eV": 1.03, "least_direct_gap_with_spin_orbit_eV": 1.03, "dimensions_of_bonding": 3, "is_polar": false, "nearest_neighbours_Å": {"Hf–N": 2.0, "Na–N": 2.31}, "neighbours": {"Na": "5 N (2 at 2.31, 1 at 2.51 and 2 at 2.67 Å) [distorted NaN₅ trigonal bipyramid]", "Hf": "5 N at 2.00 to 2.24 Å, 5 Hf (2 at 3.17, 2 at 3.18 and 1 at 3.69 Å) and 2 Na at 3.22 Å [HfN₅ trigonal bipyramid]", "N1": "2 Hf at 2.00 Å (135° apart) and 3 Na (2 at 2.31 and 1 at 2.51 Å)", "N2": "4 Hf (1 at 2.12, 1 at 2.15 and 2 at 2.24 Å) and 1 Na at 2.67 Å"}, "shortest_distances_of_other_pairs_Å": {"Na–Na": 2.89}, "lowest_mixture_of_other_formulas": [{"formula": "NaHf3N4", "space_group": "P6_3/mmc", "share_of_atoms": 0.889, "formation_energy_eV_per_atom": -1.695, "structure_is_from": "Alexandria"}, {"formula": "NaN2", "space_group": "P4/mmm", "share_of_atoms": 0.083, "formation_energy_eV_per_atom": -0.142, "structure_is_from": "OQMD"}, {"formula": "Na", "share_of_atoms": 0.028}], "energy_above_that_mixture_meV_per_atom": -46}, "structure": {"cell": {"a": 11.217, "b": 6.988, "c": 4.432}, "sites": [["Na", "4c", 0, 0.133, 0.25], ["Hf", "8g", 0.1646, 0.6632, 0.25], ["N", "4c", 0, 0.7732, 0.25], ["N", "8g", 0.1915, 0.3588, 0.25]], "relaxed_in": "r²SCAN", "before_relaxation": {"source": "a calculated one, made by putting other elements into a structure from the Materials Project or the Crystallography Open Database and relaxing it with the learned potential PET-OMat", "space_group": "Cmcm", "cell": {"a": 11.289, "b": 7.005, "c": 4.45}, "sites": [["Na", "4c", 0, 0.1328, 0.25], ["Hf", "8g", 0.1647, 0.6624, 0.25], ["N", "4c", 0, 0.7705, 0.25], ["N", "8g", 0.1915, 0.3583, 0.25]]}}, "notes_on_the_results": {"notes": ["Through its 5 N, Na shares edges with 2 Na and 4 Hf, and corners with 2 Na (Na–N–Na 147°) and 6 Hf. Through its 5 N, Hf shares edges with 2 Na and 4 Hf, and corners with 3 Na and 5 Hf (Hf–N–Hf 135 to 163°).", "The crystal lies 100 meV per atom above another structure of this formula, one built by analogy with a form of PrHf₂N₃, in space group P-3m1. That structure has a formation energy of −1.664 eV per atom and 12.6 Å³ per atom, and is listed with 6 atoms in its primitive cell. On its own mesh of k-points, that structure's gap is 2.3 eV in r²SCAN.", "The relaxed crystal is itself among the listed phases, one built by analogy with a form of LiHf₂N₃.", "No moments survive from a start with parallel spins.", "The band gap is direct, at Γ.", "At its size, the gap in r²SCAN is typically 20 to 40% too narrow, by our tests, and can be under half the real one."]}, "run_times": {"relaxation_and_ground_state": ["r²SCAN single point, 3 runs (12 atoms): from 4 s (45 k-points) to 12 s (252 k-points) on 4 vCPUs, summing to 23 s.", "r²SCAN relaxation (12 atoms, 48 k-points, 6 steps): 11 s on 4 vCPUs (AMD EPYC 9R14).", "r²SCAN single point with band energies, 2 runs (12 atoms, 48 k-points): 7 s (bands at 4 k-points) and 9 s (bands at 77 k-points) on 4 vCPUs.", "r²SCAN+SOC single point with band energies (12 atoms, 45 k-points, bands at 10 k-points): 36 s on 4 vCPUs (Intel Xeon Platinum 8259CL).", "Together these used 5.7 vCPU-minutes."]}}